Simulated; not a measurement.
{"property": "how strain changes a hop's barrier", "host": "WC-type TaN", "formula": "TaN", "defect": "O on a site of N paired with a vacancy of N", "symbol": "O_N–v_N", "method": "Plane-wave PAW DFT, in a supercell of 96 sites with 5×5×4 k-points, Methfessel–Paxton smearing of 0.2 eV and the defect's own symmetry, at 0 K and without vibrations, dispersion or spin–orbit coupling. The starts are the lowest form and the highest saddle of the lowest path for long-range travel that a search with elastic bands had found in r²SCAN, without strain and with an older build. That path keeps the vacancy within 4.2 Å of the guest. PBEsol relaxed the atoms to 0.005 eV/Å without strain, and to 0.01 at each strain of the series. The saddle, to twice those forces, came from a minimum-mode search on 2×2×2 k-points that tested its curvature and order once but not its ends, and was mostly followed by relaxations across that mode and our own Newton steps along it. r²SCAN and RPBE each moved the atoms again, without strain. Each method has its own lattice and elastic constants, and its cutoff's middle is 510 eV in PBEsol, 570 eV in r²SCAN and 510 eV in RPBE. Each relaxed cell was searched for lower electronic states of that symmetry. A strained one starts from the unstrained structure and magnetic order, so another form may come lower under strain. Dipoles come from the stress less the perfect supercell's, averaged over the defect's own symmetry.", "known_error": "This kind missed its check against measurements. The main methods missed five measured migration volumes, all small and four of them in metals, by 93% of their mean size on average, and one in its sign. PBEsol came within 15% on average of ten activation volumes of diffusion in Cu, Ag, Au and Al, but those are mostly the vacancy's formation. Five interstitials' anisotropies at rest in bcc metals came within 4% on average, though four were measured only as one range. No compound or saddle's anisotropy was checked. The k-mesh suits the barrier and the migration volume, in which its error mostly cancels, but is coarse for each state's own relaxation volume and dipole. ", "definitions": "Strain and stress are positive in tension. The conventional cell's a lies along x and its b in the plane of x and y, and tensors are listed as xx, yy, zz, yz, xz and xy. The elastic dipole is minus the formation energy's slope in the strain, with the atoms' chemical potentials fixed. The relaxation volume is that energy's slope in the pressure, where 1 Å³ is 6.24 meV/GPa. It's the crystal's change of volume at a fixed number of sites. An atom's listed neighbours are only its nearest, and may leave out bonds that are over about a tenth longer. So these volumes and the series leave out the new site that a vacancy's atom may take elsewhere, which its formation volume and enthalpy would include. The barrier is the saddle's energy over the lowest form's, which needn't lie beside it, and leaves out the defect's formation. The migration dipole is the saddle's less the mean over the lowest form's orientations, and a positive migration volume means that pressure raises the barrier. Under biaxial strain the crystal is a film on the named plane with a free face, and under uniaxial stress a bar along the named direction with free sides, both by linear elasticity. Slopes are for the printed orientation under each equivalent plane or direction. The series takes at each sign the one that lowers the energy most, as if the defect could turn, and does so for the form and the saddle separately, so it gives the easiest copy of this hop, which needn't be enough for long-range travel. The barrier's slopes hold only while a strain splits the lowest form's orientations by less than kT.", "notes": ["In this host the slopes under biaxial strain or uniaxial stress may depend on the k-mesh. In three of eight repeats on a finer k-mesh in non-cubic metals, a single defect's slope under biaxial strain or uniaxial stress moved by 12 to 17%, while its volume held.", "Another form lay within 0.15 eV of the lowest, and could fall below it under strain.", "The series changes the barrier by more than the margin at which the search met another path's top. No such rival was strained, so at the larger strains this needn't be the barrier to travel.", "Without strain, one such path runs only within one plane, or any equivalent one, and the search found none as low that spreads further.", "In r²SCAN the program doubted the state or energy of the saddle (carriers_across_gap)."], "host_crystal": {"space_group": "P-6m2", "a_b_c_Å": {"PBEsol": [2.924, 2.924, 2.871], "r²SCAN": [2.936, 2.936, 2.885], "RPBE": [2.964, 2.964, 2.913]}, "volume_per_atom_Å3": {"PBEsol": 10.63, "r²SCAN": 10.77, "RPBE": 11.08}, "bulk_modulus_GPa": {"PBEsol": 359, "r²SCAN": 356, "RPBE": 319}, "elastic_constants_in_PBEsol_GPa": {"C11": 666, "C12": 216, "C13": 156, "C33": 852, "C44": 254, "C66": 225}}, "lowest_form": {"structure_in_PBEsol": {"point_group_within_0.04_Å": "3m", "in_words": "One O has 6 Ta at 2.23 to 2.25 Å, and lies on a site of N, which in the perfect crystal has 6 neighbours at a mean 2.22 Å. A site of N, which in the perfect crystal has 6 neighbours at a mean 2.22 Å, is empty, with 6 Ta at 2.22 to 2.23 Å from its middle.", "nearest_atoms_Å": ["O 0.00 0.00 1.44", "Ta -1.47 0.85 -2.88", "Ta -1.48 0.85 -0.02", "Ta 1.47 0.85 -2.88", "Ta 0.00 -1.70 -2.88", "Ta 1.48 0.85 -0.02", "Ta 0.00 -1.71 -0.02", "Ta 1.48 0.85 2.88", "Ta 0.00 -1.70 2.88", "Ta -1.48 0.85 2.88"]}, "change_in_the_cell's_moment_μB": {"PBEsol": 0.0, "r²SCAN": 1.4, "RPBE": 1.2}, "guest's_moment_μB": {"PBEsol": 0.0, "r²SCAN": 0.0, "RPBE": 0.0}, "Bader_charges_and_volumes_in_PBEsol": "O -1.28 e and 9.0 Å³; the perfect host's N -1.57 e and 9.6 Å³; the perfect host's Ta +1.57 e and 11.6 Å³", "elastic_dipole_eV": {"PBEsol": [-1.5, -1.5, 3.4, 0.0, 0.0, 0.0], "r²SCAN": [-0.4, -0.4, 3.3, 0.0, 0.0, 0.0], "RPBE": [-0.2, -0.2, 4.1, 0.0, 0.0, 0.0]}, "relaxation_volume_Å3": {"PBEsol": 0.0, "r²SCAN": 0.3, "RPBE": 0.5}}, "saddle": {"structure_in_PBEsol": {"point_group_within_0.04_Å": "mm2", "in_words": "One O has 6 Ta at 2.23 to 2.30 Å, and lies on a site of N, which in the perfect crystal has 6 neighbours at a mean 2.22 Å. One N lies between the sites, with 2 Ta at 2.02 Å and 1 N at 2.21 Å. A site of N, which in the perfect crystal has 6 neighbours at a mean 2.22 Å, is empty, with 6 Ta at 2.20 to 2.24 Å from its middle. A second has the same distances.", "nearest_atoms_Å": ["O -1.78 -1.03 0.00", "N 0.91 0.53 0.00", "Ta -0.27 -0.15 1.50", "Ta -0.27 -0.15 -1.50", "Ta 1.19 2.33 1.41", "Ta 2.61 -0.14 1.41", "Ta 1.19 2.33 -1.41", "Ta 2.61 -0.14 -1.41", "N 2.82 1.63 0.00", "Ta -1.78 2.36 1.44", "Ta 1.16 -2.72 -1.44", "Ta -1.74 -2.72 1.45", "Ta 1.16 -2.72 1.44", "Ta -3.22 -0.15 -1.45", "Ta -3.22 -0.15 1.45", "Ta -1.78 2.36 -1.44", "Ta -1.74 -2.72 -1.45"]}, "Bader_charges_and_volumes_in_PBEsol": "O -1.30 e and 9.2 Å³; N -1.63 e and 9.5 Å³", "elastic_dipole_eV": {"PBEsol": [7.6, 1.1, 7.6, 0.0, 0.0, 5.6], "r²SCAN": [8.2, 2.4, 9.5, 0.0, 0.0, 5.0], "RPBE": [8.2, 2.8, 9.4, 0.0, 0.0, 4.7]}, "relaxation_volume_Å3": {"PBEsol": 2.4, "r²SCAN": 2.9, "RPBE": 3.3}}, "hop": {"largest_moves_between_its_ends": "N by (1.4, -2.5, 0.0) Å", "barrier_eV": {"PBEsol": 3.59, "r²SCAN": 4.03, "RPBE": 3.48}, "migration_dipole_eV": {"PBEsol": [9.1, 2.6, 4.2, 0.0, 0.0, 5.6], "r²SCAN": [8.6, 2.8, 6.2, 0.0, 0.0, 5.0], "RPBE": [8.4, 2.9, 5.2, 0.0, 0.0, 4.7]}, "migration_volume_Å3": {"PBEsol": 2.4, "r²SCAN": 2.6, "RPBE": 2.8}, "slopes_of_the_barrier": {"meV_per_%_of_biaxial_strain": {"(0 0 1)": {"PBEsol": -101, "r²SCAN": -92, "RPBE": -96}}, "meV_per_%_of_strain_under_uniaxial_stress": {"[1 0 0], [1 1 0]": {"PBEsol": -78, "r²SCAN": -70, "RPBE": -69}, "[0 1 0]": {"PBEsol": 48, "r²SCAN": 42, "RPBE": 37}}}, "classical_rates_with_an_assumed_prefactor_of_1e13_per_s": {"at_400_°C": {"log10_of_hops_per_s": {"PBEsol": -13.8, "r²SCAN": -17.2, "RPBE": -13.0}, "factor_at_1_GPa_of_pressure": {"PBEsol": 0.77, "r²SCAN": 0.75, "RPBE": 0.74}, "range_of_the_methods_in_decades": 4.1}}}, "agreement_of_the_methods": "Each of the defect's volumes and slopes has 3 methods. Of the 5 that aren't close to zero, they agree on every sign, and their range is a median 14% of the largest size.", "series_in_PBEsol": {"hydrostatic_pressure": {"volume_change_%": [-1.5, 0.0, 1.5], "pressure_GPa": [5.57, 0.0, -5.19], "lowest_form": {"mean_distance_from_O_to_its_6_nearest_Ta_Å": [2.228, 2.241, 2.254], "mean_distance_from_an_empty_site_of_N_to_its_neighbours_Å": [2.208, 2.223, 2.237]}, "saddle": {"mean_distance_from_O_to_its_6_nearest_Ta_Å": [2.24, 2.253, 2.266], "mean_distance_from_an_empty_site_of_N_to_its_neighbours_less_any_that_has_left_its_site_Å": [2.211, 2.224, 2.237]}, "barrier_eV": [3.666, 3.586, 3.505]}, "biaxial_strain_on_(0 0 1)": {"strain_%": [-2.0, -1.0, 0.0, 1.0, 2.0], "stress_GPa": [-17.87, -8.59, 0.0, 7.93, 15.24], "volume_change_per_unit_strain": 1.63, "lowest_form": {"mean_distance_from_O_to_its_6_nearest_Ta_Å": [2.218, 2.229, 2.241, 2.253, 2.266], "mean_distance_from_an_empty_site_of_N_to_its_neighbours_Å": [2.2, 2.211, 2.223, 2.235, 2.248]}, "saddle": {"mean_distance_from_O_to_its_6_nearest_Ta_Å": [2.234, 2.244, 2.253, 2.262, 2.27], "mean_distance_from_an_empty_site_of_N_to_its_neighbours_less_any_that_has_left_its_site_Å": [2.204, 2.214, 2.224, 2.235, 2.246]}, "barrier_eV": [3.773, 3.683, 3.586, 3.48, 3.365]}, "uniaxial_stress_along_[1 0 0]_unless_another_is_named": {"strain_%": [-1.0, 0.0, 1.0], "stress_GPa": [-6.01, 0.0, 5.63], "volume_change_per_unit_strain": 0.58, "lowest_form": {"mean_distance_from_O_to_its_6_nearest_Ta_Å": [2.237, 2.241, 2.245], "mean_distance_from_an_empty_site_of_N_to_its_neighbours_Å": [2.218, 2.223, 2.227]}, "saddle": {"direction": ["[0 1 0]", null, "[1 0 0]"], "mean_distance_from_O_to_its_6_nearest_Ta_Å": [2.248, 2.253, 2.256], "mean_distance_from_an_empty_site_of_N_to_its_neighbours_less_any_that_has_left_its_site_Å": [2.22, 2.224, 2.228]}, "barrier_eV": [3.54, 3.586, 3.513]}}, "run_times": ["PBEsol relaxation and search for lower states of the perfect supercell, in the DFT code (96 atoms): 102 s on 32 vCPUs (AMD EPYC).", "PBEsol relaxation and search for lower states, in the DFT code (95 atoms): 549 s on 32 vCPUs (AMD EPYC).", "PBEsol relaxations and searches for lower states under strain of the perfect supercell, in the DFT code, 4 runs (96 atoms): 244 to 575 s each on 32 vCPUs (AMD EPYC).", "PBEsol relaxations and searches for lower states under strain, in the DFT code, 3 runs (95 atoms): 985 to 2,727 s each on 32 vCPUs (AMD EPYC, Intel Xeon).", "PBEsol saddle search, in the DFT code (95 atoms): 430 s on 32 vCPUs (AMD EPYC).", "PBEsol saddle search and search for lower states, in the DFT code (95 atoms): 640 s on 32 vCPUs (AMD EPYC).", "PBEsol saddle searches and searches for lower states under strain, in the DFT code, 3 runs (95 atoms): 1,191 to 5,952 s each on 32 vCPUs (AMD EPYC, Intel Xeon).", "PBEsol saddle searches and searches for lower states under strain, in the DFT code, in which at least one calculation stopped for want of memory (95 atoms): 3,466 s on 32 vCPUs (AMD EPYC).", "r²SCAN relaxation and search for lower states of the perfect supercell, in the DFT code (96 atoms): 177 s on 32 vCPUs (AMD EPYC).", "r²SCAN relaxation and search for lower states, in the DFT code (95 atoms): 1,095 s on 32 vCPUs (AMD EPYC).", "r²SCAN saddle search and search for lower states, in the DFT code (95 atoms): 1,102 s on 32 vCPUs (AMD EPYC).", "RPBE relaxation and search for lower states of the perfect supercell, in the DFT code (96 atoms): 99 s on 32 vCPUs (AMD EPYC).", "RPBE relaxation and search for lower states, in the DFT code (95 atoms): 738 s on 32 vCPUs (AMD EPYC).", "RPBE saddle search and search for lower states, in the DFT code (95 atoms): 669 s on 32 vCPUs (AMD EPYC)."]}